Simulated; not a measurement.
{"formula": "LuTiO3Cl", "space_group": "C2/m", "property": "electric field gradients and quadrupole couplings", "method": {"name": "r²SCAN", "program": "dft", "known_error": "In our tests on 74 crystals, 83 quadrupole couplings of various elements lay typically 10% from the measured ones, and within 25% four times in five, though small ones can be far off."}, "notes": ["The gradients are for atoms at rest. Vzz is the tensor's principal value of largest size. A coupling is the size of eQVzz/h, for the isotope's tabulated quadrupole moment Q (Stone, IAEA, INDC(NDS)-0833, 2021). A site's number counts its element's sites in the structure's order.", "Spin–orbit coupling is left out, which can move the gradients at and beside Lu. In our tests it moved some heavy elements' by next to nothing, and Bi's in Bi₂Se₃ by over half.", "The remaining notes are on the crystal's structure and ground state.", "In a wide-gap oxide of Ti, V, Nb, Ta, Mo or W, the gap in r²SCAN is typically 0 to 15% below the measured edge of absorption, by our tests."], "structure": {"cell": {"a": 9.798, "b": 3.832, "c": 9.617, "beta": 106.55}, "sites": [["Lu", "4i", 0.2262, 0, 0.2034], ["Ti", "4i", 0.3824, 0, 0.5731], ["O", "4i", 0.1692, 0, 0.4333], ["O", "4i", 0.3484, 0, 0.7542], ["O", "4i", 0.422, 0, 0.3734], ["Cl", "4i", 0.1141, 0, 0.9066]], "relaxed_in": "r²SCAN", "starting_structure": "a calculated one from the Materials Project"}, "values": {"sites": {"Lu": {"Vzz_1e21_V_per_m2": -23.8, "asymmetry": 0.68, "isotope": "175Lu", "quadrupole_coupling_size_MHz": 2012, "highest_NQR_line_MHz": 410}, "Ti": {"Vzz_1e21_V_per_m2": -2.76, "asymmetry": 0.68, "isotope": "49Ti", "quadrupole_coupling_size_MHz": 16.5, "highest_NQR_line_MHz": 3.36}, "O1": {"Vzz_1e21_V_per_m2": 2.2, "asymmetry": 0.66, "isotope": "17O", "quadrupole_coupling_size_MHz": 1.36, "highest_NQR_line_MHz": 0.38}, "O2": {"Vzz_1e21_V_per_m2": 0.79, "asymmetry": 0.28, "isotope": "17O", "quadrupole_coupling_size_MHz": 0.487, "highest_NQR_line_MHz": 0.144}, "O3": {"Vzz_1e21_V_per_m2": -0.72, "asymmetry": 0.65, "isotope": "17O", "quadrupole_coupling_size_MHz": 0.448, "highest_NQR_line_MHz": 0.126}, "Cl": {"Vzz_1e21_V_per_m2": 1.41, "asymmetry": 0.22, "Vzz_axis": "along c", "isotope": "35Cl", "quadrupole_coupling_size_MHz": 2.79, "highest_NQR_line_MHz": 1.4}}}, "ground_state": {"method": "r²SCAN", "program": "dft", "energy_above_hull_meV_per_atom": 0, "magnetic_order": "none"}, "notes_on_the_results": {"notes": ["By Löwdin's projections, Cl's p orbital along the axis of Vzz holds 1.80 electrons, and the two across it 1.83 each on average. These counts move charge from anions to cations, so they compare only between sites with like neighbours, and to about 0.03 electron. In our tests an imbalance of under 0.2 electron followed the gradient poorly."]}, "run_times": {"this_property": ["r²SCAN single point with electric field gradients (12 atoms, 240 k-points): 42 s on 4 vCPUs (Intel Xeon).", "r²SCAN single point (12 atoms, 240 k-points): 52 s on 4 vCPUs (Intel Xeon).", "Together these used 6.3 vCPU-minutes."]}}